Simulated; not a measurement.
{"formula": "CuZnRuO4", "space_group": "Imma", "property": "magnetic moments under pressure", "method": {"name": "r²SCAN, from cells of slightly less and more volume with the shape and atoms relaxed, at 0 K", "program": "dft", "known_error": "In our tests of r²SCAN on three strongly magnetic metals, the net moment's fall with pressure was within 12% of the measured one in two of them, but three times too small in YFe₂, and in 29 crystals whose d ln m/d ln V was 1 or more, another meta-GGA found no magnetic order in half, and typically differed by a factor of two in the rest."}, "notes": ["The remaining notes are on the crystal's structure and ground state.", "r²SCAN binds monovalent Cu in oxides too weakly against divalent Cu and the metal, by about 0.1 eV for each Cu atom in our test against measurement. So it makes Cu₂O unstable against CuO and Cu, though the real one is stable.", "Without a U, r²SCAN can turn an insulating oxide or halide with moments into a metal.", "r²SCAN can give a metal moments that are too large, or that the real one lacks, and can choose the wrong order."], "caution": "The crystal's structure or ground state is in some doubt; see the notes after the results.", "values": {"log_moment_slope_with_log_volume": 0.47, "hydrostatic_bulk_modulus_GPa": 168}, "structure": {"cell": {"a": 5.729, "b": 5.831, "c": 9.15}, "sites": [["Cu", "4c", 0.25, 0.25, 0.25], ["Zn", "4e", 0, 0.25, 0.6554], ["Ru", "4a", 0, 0, 0], ["O", "8h", 0, 0.0275, 0.2198], ["O", "8i", 0.2364, 0.25, 0.9806]], "relaxed_in": "r²SCAN", "starting_structure": "a calculated one from the Alexandria database"}, "ground_state": {"method": "r²SCAN", "program": "dft", "energy_above_hull_meV_per_atom": 51, "magnetic_order": "ferrimagnetic", "kind_of_order_is_decided_in_this_method": false}, "notes_on_the_results": {"notes": ["With 2% less and more volume (steps of 0.02 in ln V), and the shape and atoms relaxed, in the same magnetic order, the pressure changes by +3.52 and −3.21 GPa, which is a bulk modulus of 168 GPa. Each 1% of volume changes a by 0.27%, b by 0.28% and c by 0.45%.", "The integral of the spin density's size, which is 0.38 μB per atom, changes by −0.93% when squeezed and by +0.95% when stretched, so d ln m/d ln V is 0.47. The net moment doesn't change.", "The remaining notes are on the crystal's structure and ground state.", "The magnetic order is undecided, since the lowest states are too close to rank with confidence.", "The ground state leaves out spin–orbit coupling, which is strong on Ru, and can change or remove the moments, and with them the order and any gap."]}, "run_times": {"this_property": ["r²SCAN relaxation in a fixed cell, 6 runs (14 atoms, 576 k-points, spin-polarised): from 27 s (3 steps) to 43 s (5 steps) on 16 vCPUs (AMD EPYC), summing to 3.6 min."]}}